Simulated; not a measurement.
{"formula": "MgMnGa4Se8", "space_group": "P-4", "property": "surface energy and band edges", "of": {"face": "(1 1 0)", "terminations": ["MgMnGa2Se4, with Ga2Se4 at 2.01 Å beneath it as cut", "Ga2Se4, with MgMnGa2Se4 at 2.01 Å beneath it as cut"]}, "method": {"name": "r²SCAN+rVV10 on a slab", "program": "dft"}, "notes": ["The cut breaks 4.6 Ga–Se (2.41 to 2.42 Å), 1.2 Mg–Se (2.57 Å) and 1.2 Mn–Se (2.54 Å) bonds per nm², for the two new faces together.", "The slab's two sides differ, so its energy and stress are their means, and any pair of numbers is in the order of the terminations.", "The slab is bare and stoichiometric. A learned potential (PET-OMat) chose its cut.", "The remaining notes are on the crystal's structure and ground state.", "Without a U, the gap in r²SCAN+rVV10 of a compound with moments on an open d shell can be several times too narrow.", "r²SCAN+rVV10 can choose the wrong magnetic order, or give one to a crystal that really has none."], "caution": "Some of these results are doubtful; see the notes after them.", "structure": {"cell": {"a": 5.685, "c": 10.767}, "sites": [["Mg", "1a", 0, 0, 0], ["Mn", "1d", 0.5, 0.5, 0.5], ["Ga", "1b", 0, 0, 0.5], ["Ga", "1c", 0.5, 0.5, 0], ["Ga", "2g", 0, 0.5, 0.2508], ["Se", "4h", 0.2327, 0.2484, 0.634], ["Se", "4h", 0.2537, 0.73, 0.8636]], "relaxed_in": "r²SCAN+rVV10", "starting_structure": "a calculated one, made by putting other elements into a structure from the Materials Project or the Crystallography Open Database and relaxing it with the learned potential PET-OMat", "slab": {"atoms": 140, "thickness_A": 20.1, "surface_cell": {"a": 13.44, "b": 13.44, "gamma": 106.5}}}, "values": {"mean_surface_energy_J_per_m2": null, "ionisation_energy_eV": null, "electron_affinity_eV": null}, "ground_state": {"method": "r²SCAN+rVV10", "program": "dft", "energy_above_hull_meV_per_atom": 0, "magnetic_order": "antiferromagnetic"}, "notes_on_the_results": {"notes": ["As cut, the slab has an electric field inside, from a polar cut or from charge that passes between its sides, and it wasn't relaxed. Another termination of this face needn't have one. Such a field tilts a slab's levels, and makes its energy depend on its thickness. So its figures are unreliable, and none is given as a value."], "on_the_method": {"known_error": "None applies, since it gives no value."}}, "run_times": {"this_property": ["The learned potential PET-OMat, first guess at the structure, which DFT may not use (28 atoms): 9 s on 4 vCPUs (AMD EPYC).", "The learned potential PET-OMat, screening and relaxations of candidate slabs, 5 runs: from 80 s (at most 96 atoms, 1 face) to 3.0 min (at most 96 atoms, 7 faces) on 16 vCPUs (AMD EPYC), summing to 10 min.", "r²SCAN+rVV10 single point, 26 runs (spin-polarised): from 15 s (28 atoms, 24 k-points) to 6.2 min (84 atoms, 8 k-points, cell with vacuum) on 16 vCPUs, summing to 70 min.", "r²SCAN+rVV10 single point, 5 runs (spin-polarised, cell with vacuum): from 8.2 min (140 atoms, 20 k-points) to 27 min (84 atoms, 50 k-points) on 32 vCPUs, summing to 86 min.", "r²SCAN+rVV10 relaxation in a fixed cell, 8 runs (spin-polarised, cell with vacuum): from 67 s (56 atoms, 4 k-points, 5 steps) to 14 min (140 atoms, 4 k-points, 10 steps) on 16 vCPUs (AMD EPYC), summing to 37 min.", "r²SCAN+rVV10 single point with band energies, 5 runs (spin-polarised): from 13 s (28 atoms, 12 k-points, bands at 1 k-point) to 21 min (140 atoms, 4 k-points, bands at 14 k-points, cell with vacuum) on 16 vCPUs (AMD EPYC), summing to 70 min.", "HSE06 single point with band energies (28 atoms, 12 k-points, bands at 3 k-points, spin-polarised): 1.8 min on 32 vCPUs (AMD EPYC).", "HSE06 single point, 4 runs (spin-polarised, cell with vacuum): from 4.5 min (56 atoms, 2 k-points) to 11 min (84 atoms, 2 k-points) on 16 vCPUs (AMD EPYC), summing to 29 min.", "Together these used 104 vCPU-hours.", "These runs were for 7 cuts of its faces together."]}}